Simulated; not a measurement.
{"material": "amorphous SiO₂/largely crystalline HfO₂ with an oxide layer of 50% Dy and 50% Zr, at 10.9×10¹⁴ cations/cm²", "family": "thinner and thicker dipole layers between amorphous silica and largely crystalline hafnia", "design": {"dopant": "Dy", "codopant": "Zr", "share": 50, "cations": 12}, "added_cations_1e14_per_cm2": {"Dy": 5.44, "Zr": 5.44}, "method": "Learned potentials made this structure. NEP89 quenched the two films, and PET-MAD relaxed them, and then, with every mass set to 25 u, melted the middle of the stack at 5000 K, held it at 3200 K for 4.5 ps, cooled it to 1400 K in 9 ps and then to 100 K, and relaxed it. r²SCAN in our DFT code at 500 eV (PAW, Γ point, dipole correction) then relaxed it for up to 12 steps, towards 0.12 eV/Å. Atoms tagged 0 stayed where the potentials put them, and those tagged 2 moved as one body. The undoped stacks' and crystalline oxides' values were calculated beforehand in our DFT code, with the same PAW files. A threshold shift is the vacuum step of a blank, which is the same stack with a layer of HfO₂, less this stack's. The learned potential is poor for open 4f shells, so it melted Y in place of Dy, and only the DFT relaxation tells the two apart. There Dy is trivalent, with its 4f electrons held in the core, so their levels are left out of the gap. The blank's layer has as many cations as this one. What HSE06 adds to the blank is taken from a blank with eight. No cell was tested for whether bonds still join the silica to the hafnia.", "check_against_measurements": "At this dose the method failed its check. With La, Al and Y, mean shifts from the blank were 0.37 V off, where predicting no shift gives 0.29, though the three came out in the measured order. From the stack with no layer, which wasn't the check's zero, they were 0.20 V off. The measured values were interpolated or scaled from other doses, and the other elements and quantities are unchecked at this one. Measured with Dy alone, in other stacks: about −0.25 V from a 1 nm cap, of which an unknown share reached the interface (Van Elshocht et al., Journal of Vacuum Science and Technology B 27, 209, 2009). No measured shift was compared for Zr.", "limits": "There is no silicon channel, gate metal or fixed charge, and the layer was put at the interface by hand. The potentials have no explicit long-range electrostatics. PET-MAD's energies favour large dipoles more than r²SCAN's do, so it probably exaggerates differences between layers. The slab's free faces can set its gap. The melt's height is fixed by an assumed volume for each oxide, which the added thickness mostly repeats.", "note": "This is one small glass. Its step scatters from glass to glass by 0.6 to 1.2 V, depending on the layer, so only the mean of many is a prediction. A state's shares are as our DFT code divides it among the atoms, and another division would give other shares.", "caution": "Some of these results are doubtful; see the notes after them.", "zero_of_the_shifts": "The blank only adds HfO₂ to HfO₂, which should shift nothing, yet its vacuum step lies 0.41 ± 0.05 V from that of the stack with no layer, for an unknown cause. So the zero of these shifts is unsure by about that much, and those from the blank were mostly more negative than the measured ones. This layer's mean shift is negative from the blank and positive from the stack with no layer, so the calculation doesn't show which way it moves a threshold.", "threshold_shift_of_all_cells_V": {"mean": -0.297, "standard_error": 0.068, "cells": 128, "mean_from_the_stack_with_no_layer": 0.113}, "r2SCAN": {"vacuum_step_hafnia_less_silica_eV": -2.441, "slab_gap_eV": 3.769, "highest_filled_state_shares": {"O": 0.95, "Si": 0.03, "Hf": 0.0, "Zr": 0.01, "Dy": 0.01}, "lowest_empty_state_shares": {"O": 0.41, "Si": 0.0, "Hf": 0.58, "Zr": 0.01, "Dy": 0.0}, "threshold_shift_V": 0.417, "largest_force_left_eV_per_angstrom": 0.105, "dopants": {"Dy": {"effective_coordination_number": 5.66, "oxygen_bond_angstrom": 2.269, "share_of_its_oxygens_on_Si": 0.62, "share_of_its_oxygens_on_Hf": 0.19}, "Zr": {"effective_coordination_number": 5.45, "oxygen_bond_angstrom": 2.099, "share_of_its_oxygens_on_Si": 0.39, "share_of_its_oxygens_on_Hf": 0.43}}, "Si_O_Si_bridges": 38, "oxygens_on_one_Si": 20, "O_O_bonds": 0}, "structure_from_the_learned_potentials": {"cell_angstrom": [10.5, 10.5, 31.0], "elements": "O Si Si Si O O O Si O O O O O O O Si O O Si Si O O Si O O Si O O Si O Si O Si O Si O O O Si O O O O O Si Si O O O Si O O O O Si O O Si O O O O O Si O Si O Si Si Si O O O O O Hf O Hf O O Hf Hf Hf Hf Hf O O O Hf O O O O Hf O Hf O O O O O O O O O O O O O Hf O Hf Hf O Hf Hf O O O O Hf Hf O O O Hf O O Hf O Hf Hf Hf O O O Hf O O O O Hf O O O O O Zr Zr Zr Dy Dy Zr O O O Zr Dy O O O O O Dy O O Dy O O O Dy O O O Zr O O", "tags": "111010100110101011000100100011101000011111101111011010101000010100111010111121111111212121222221221212221222122122211111211122211122221122122121111111111111111111111111111111111", "positions_angstrom": [[8.665, 9.028, 13.751], [7.459, 8.437, 10.482], [2.67, 9.583, 11.051], [6.634, 8.382, 7.719], [7.422, 1.8, 14.878], [3.826, 2.789, 9.034], [0.725, 8.023, 13.255], [9.465, 2.589, 8.486], [0.504, 2.255, 8.023], [2.017, 10.254, 12.36], [0.408, 6.709, 10.993], [0.215, 10.23, 7.98], [5.268, 7.996, 13.903], [9.564, 5.928, 6.299], [4.993, 10.378, 13.142], [0.152, 10.073, 6.345], [7.732, 4.913, 11.663], [5.191, 5.452, 11.376], [8.408, 1.641, 6.05], [4.251, 2.934, 7.494], [5.741, 6.997, 7.72], [4.908, 2.652, 16.98], [5.97, 5.375, 7.641], [7.142, 5.053, 6.578], [7.238, 6.878, 10.255], [5.689, 0.572, 6.312], [8.088, 7.968, 7.175], [10.138, 7.206, 8.609], [9.276, 1.938, 11.663], [10.258, 2.871, 12.497], [6.564, 5.453, 10.59], [8.391, 1.663, 7.684], [3.192, 1.837, 10.266], [6.766, 9.087, 9.161], [2.854, 0.858, 6.357], [1.548, 0.157, 5.685], [4.211, 0.313, 5.642], [1.575, 1.425, 10.076], [0.021, 7.946, 10.028], [7.728, 2.028, 12.295], [6.558, 8.908, 11.771], [3.38, 0.679, 15.969], [7.711, 6.627, 13.873], [4.683, 4.481, 7.195], [8.345, 5.344, 13.093], [8.392, 7.81, 14.777], [3.796, 8.473, 11.571], [9.242, 2.279, 10.063], [3.076, 2.492, 6.432], [7.126, 2.814, 13.596], [7.21, 8.467, 15.748], [6.43, 4.784, 9.077], [1.402, 8.928, 10.146], [9.149, 4.119, 8.09], [10.086, 7.922, 17.203], [2.651, 0.53, 7.968], [3.679, 0.239, 10.4], [9.586, 7.378, 7.076], [9.504, 0.503, 5.651], [8.792, 3.213, 5.651], [6.974, 1.133, 5.461], [3.36, 2.592, 11.681], [6.045, 9.573, 6.806], [5.065, 8.838, 12.533], [5.433, 1.809, 7.348], [8.686, 4.574, 6.596], [9.698, 0.4, 11.974], [4.639, 1.02, 16.934], [0.718, 6.569, 12.576], [1.196, 0.878, 8.601], [5.569, 3.1, 13.53], [10.424, 8.464, 6.179], [8.382, 2.668, 21.748], [3.153, 7.488, 19.816], [1.286, 2.651, 21.854], [8.426, 6.698, 20.196], [10.153, 1.278, 23.724], [3.116, 3.91, 21.437], [4.989, 7.854, 21.858], [1.452, 5.141, 21.332], [4.99, 1.384, 20.146], [10.074, 4.005, 21.362], [10.269, 9.279, 21.406], [6.628, 9.249, 21.44], [6.653, 5.057, 25.112], [6.852, 5.717, 16.317], [4.904, 9.009, 25.477], [4.999, 2.723, 21.902], [4.904, 7.641, 24.006], [6.714, 7.995, 19.797], [3.148, 3.806, 23.527], [6.652, 6.525, 23.718], [10.156, 3.806, 23.53], [10.152, 5.055, 25.115], [3.15, 1.277, 23.721], [8.438, 1.261, 20.082], [4.9, 3.76, 25.477], [1.405, 9.006, 25.478], [8.664, 8.218, 18.037], [10.152, 6.525, 23.722], [6.706, 0.046, 19.787], [1.405, 3.759, 25.489], [1.402, 0.948, 25.539], [8.402, 0.952, 25.538], [4.594, 5.46, 17.893], [8.399, 6.204, 25.536], [6.66, 3.804, 23.529], [4.904, 0.95, 25.531], [4.68, 5.109, 20.9], [4.903, 2.391, 24.006], [6.66, 9.054, 23.523], [1.297, 1.445, 20.026], [1.402, 7.64, 24.004], [1.401, 6.202, 25.536], [8.403, 7.642, 24.004], [8.796, 1.733, 16.4], [6.6, 2.709, 19.784], [4.726, 10.342, 21.385], [1.832, 4.676, 18.69], [1.442, 7.878, 21.914], [10.153, 10.302, 25.11], [3.191, 8.856, 21.442], [1.76, 10.285, 21.143], [6.835, 5.436, 19.564], [3.154, 6.526, 23.722], [6.655, 10.306, 25.108], [10.155, 9.055, 23.522], [8.395, 10.394, 21.625], [6.597, 4.093, 21.325], [8.337, 7.899, 21.851], [1.402, 2.393, 24.013], [8.405, 2.395, 24.011], [3.152, 10.302, 25.108], [8.408, 3.76, 25.488], [0.193, 2.393, 16.504], [8.32, 5.227, 21.648], [3.152, 5.055, 25.113], [6.656, 1.277, 23.719], [9.675, 0.184, 15.493], [4.904, 6.202, 25.539], [8.406, 9.009, 25.48], [5.032, 6.663, 19.371], [3.152, 9.054, 23.522], [0.655, 9.131, 17.152], [1.775, 1.261, 18.184], [9.864, 5.262, 19.691], [4.461, 0.498, 18.462], [5.492, 6.909, 15.782], [1.301, 6.436, 19.724], [0.115, 9.976, 13.428], [3.99, 4.592, 12.929], [0.751, 3.855, 14.061], [1.205, 0.474, 16.459], [0.309, 6.61, 17.842], [10.147, 0.176, 19.929], [4.169, 5.601, 15.083], [6.927, 9.313, 17.901], [6.842, 10.218, 14.325], [9.94, 5.655, 13.161], [3.214, 2.41, 20.112], [9.099, 8.66, 10.519], [1.897, 5.52, 12.916], [8.124, 4.047, 14.044], [6.501, 4.144, 17.69], [1.332, 0.769, 14.448], [5.368, 7.984, 17.654], [3.19, 4.265, 16.47], [5.967, 0.135, 16.448], [8.238, 0.746, 18.007], [2.799, 3.263, 14.445], [3.293, 1.266, 13.568], [9.635, 7.417, 15.707], [10.128, 2.708, 19.745], [1.039, 4.774, 16.062], [0.054, 4.333, 17.687], [10.217, 7.782, 20.104], [8.594, 3.608, 17.338]]}, "structure_after_r2SCAN": {"cell_angstrom": [10.5, 10.5, 31.0], "elements": "O Si Si Si O O O Si O O O O O O O Si O O Si Si O O Si O O Si O O Si O Si O Si O Si O O O Si O O O O O Si Si O O O Si O O O O Si O O Si O O O O O Si O Si O Si Si Si O O O O O Hf O Hf O O Hf Hf Hf Hf Hf O O O Hf O O O O Hf O Hf O O O O O O O O O O O O O Hf O Hf Hf O Hf Hf O O O O Hf Hf O O O Hf O O Hf O Hf Hf Hf O O O Hf O O O O Hf O O O O O Zr Zr Zr Dy Dy Zr O O O Zr Dy O O O O O Dy O O Dy O O O Dy O O O Zr O O", "tags": "111010100110101011000100100011101000011111101111011010101000010100111010111121111111212121222221221212221222122122211111211122211122221122122121111111111111111111111111111111111", "positions_angstrom": [[8.928, 8.852, 13.466], [7.577, 8.422, 10.413], [2.82, 9.516, 10.934], [6.634, 8.382, 7.719], [7.502, 1.786, 14.828], [3.826, 2.789, 9.034], [0.956, 7.893, 13.21], [9.465, 2.589, 8.486], [0.504, 2.255, 8.023], [2.224, 10.106, 12.306], [0.469, 6.691, 10.944], [0.215, 10.23, 7.98], [5.22, 7.58, 13.598], [9.564, 5.928, 6.299], [5.162, 10.13, 13.157], [0.152, 10.073, 6.345], [8.064, 4.776, 11.356], [5.514, 5.405, 11.486], [8.408, 1.641, 6.05], [4.251, 2.934, 7.494], [5.741, 6.997, 7.72], [5.042, 2.415, 16.752], [5.97, 5.375, 7.641], [7.142, 5.053, 6.578], [7.396, 6.862, 10.178], [5.689, 0.572, 6.312], [8.088, 7.968, 7.175], [10.138, 7.206, 8.609], [9.295, 1.821, 11.599], [10.122, 2.854, 12.447], [6.775, 5.42, 10.535], [8.391, 1.663, 7.684], [3.19, 1.839, 10.234], [6.766, 9.087, 9.161], [2.854, 0.858, 6.357], [1.548, 0.157, 5.685], [4.211, 0.313, 5.642], [1.581, 1.398, 10.081], [0.101, 7.94, 9.986], [7.756, 1.719, 12.299], [6.736, 8.855, 11.761], [3.571, 0.439, 15.697], [7.86, 6.515, 13.487], [4.683, 4.481, 7.195], [8.541, 5.182, 12.843], [8.534, 7.637, 14.446], [3.99, 8.42, 11.326], [9.208, 2.212, 10.035], [3.076, 2.492, 6.432], [7.148, 2.688, 13.498], [7.34, 8.33, 15.369], [6.43, 4.784, 9.077], [1.504, 8.897, 10.077], [9.149, 4.119, 8.09], [10.244, 7.714, 16.839], [2.651, 0.53, 7.968], [3.751, 0.271, 10.355], [9.586, 7.378, 7.076], [9.504, 0.503, 5.651], [8.792, 3.213, 5.651], [6.974, 1.133, 5.461], [3.327, 2.6, 11.649], [6.045, 9.573, 6.806], [5.189, 8.659, 12.418], [5.433, 1.809, 7.348], [8.686, 4.574, 6.596], [9.873, 0.338, 11.856], [4.852, 0.781, 16.635], [0.871, 6.462, 12.498], [1.196, 0.878, 8.601], [5.578, 2.817, 13.366], [10.424, 8.464, 6.179], [8.598, 2.429, 21.426], [3.34, 7.28, 19.485], [1.511, 2.419, 21.534], [8.617, 6.477, 19.873], [10.358, 1.036, 23.38], [3.322, 3.686, 21.097], [5.184, 7.614, 21.506], [1.652, 4.912, 20.993], [5.198, 1.158, 19.802], [10.29, 3.789, 21.032], [10.474, 9.055, 21.075], [6.827, 9.018, 21.104], [6.858, 4.815, 24.769], [6.953, 5.552, 15.999], [5.11, 8.767, 25.133], [5.203, 2.476, 21.568], [5.11, 7.399, 23.663], [6.938, 7.783, 19.471], [3.354, 3.564, 23.183], [6.858, 6.282, 23.374], [10.362, 3.564, 23.186], [10.358, 4.813, 24.772], [3.356, 1.035, 23.378], [8.638, 1.028, 19.798], [5.105, 3.517, 25.134], [1.611, 8.763, 25.135], [8.844, 8.051, 17.684], [10.357, 6.283, 23.378], [6.918, -0.151, 19.529], [1.61, 3.516, 25.146], [1.607, 0.706, 25.195], [8.608, 0.71, 25.194], [4.768, 5.193, 17.727], [8.604, 5.961, 25.192], [6.865, 3.562, 23.186], [5.109, 0.708, 25.187], [4.899, 4.885, 20.638], [5.109, 2.149, 23.662], [6.866, 8.812, 23.18], [1.508, 1.2, 19.724], [1.607, 7.398, 23.66], [1.607, 5.96, 25.193], [8.609, 7.4, 23.661], [8.989, 1.566, 16.207], [6.799, 2.493, 19.452], [4.904, 10.104, 21.035], [2.027, 4.479, 18.381], [1.642, 7.636, 21.572], [10.358, 10.06, 24.766], [3.386, 8.634, 21.101], [1.939, 10.058, 20.865], [7.034, 5.216, 19.253], [3.36, 6.284, 23.378], [6.86, 10.063, 24.765], [10.36, 8.812, 23.179], [8.61, 10.149, 21.328], [6.793, 3.868, 20.982], [8.529, 7.652, 21.53], [1.607, 2.151, 23.669], [8.61, 2.153, 23.667], [3.357, 10.06, 24.765], [8.613, 3.518, 25.144], [0.396, 2.09, 16.572], [8.532, 4.988, 21.32], [3.357, 4.812, 24.77], [6.862, 1.034, 23.375], [9.753, 0.115, 15.099], [5.11, 5.96, 25.196], [8.612, 8.766, 25.136], [5.24, 6.464, 19.097], [3.357, 8.812, 23.178], [0.769, 8.951, 16.668], [2.124, 0.787, 17.976], [10.072, 5.061, 19.372], [4.745, 0.185, 18.145], [5.597, 6.775, 15.494], [1.493, 6.239, 19.389], [0.325, 9.879, 13.263], [4.154, 4.538, 12.864], [1.038, 3.644, 13.774], [1.447, 0.306, 16.198], [0.524, 6.454, 17.516], [10.345, -0.04, 19.617], [4.248, 5.429, 14.983], [7.089, 9.129, 17.538], [7.229, 10.22, 13.933], [10.128, 5.483, 13.07], [3.421, 2.199, 19.766], [9.199, 8.696, 10.456], [2.07, 5.397, 12.728], [8.036, 3.995, 13.806], [6.639, 3.95, 17.34], [1.459, 0.869, 14.232], [5.534, 7.784, 17.378], [3.316, 4.051, 16.338], [6.18, -0.059, 16.106], [8.412, 0.518, 17.732], [3.047, 3.114, 14.353], [3.555, 1.167, 13.422], [9.718, 7.14, 15.406], [10.358, 2.499, 19.426], [1.128, 4.473, 15.784], [0.192, 4.094, 17.436], [10.398, 7.578, 19.771], [8.757, 3.454, 17.058]]}, "notes_on_the_results": {"known_limit": "Where our DFT code holds a lanthanide's 4f shell in the core, it uses pslibrary's PAW files with an added f projector. That projector was set by agreement with VASP, so a repeat in VASP isn't wholly independent. "}, "run_times": ["melt and quench of 2 cells with the learned potential PET-MAD, 64 runs (177 atoms): 2,281 to 5,021 s each on 4 vCPUs (AMD EPYC, Intel Xeon).", "r²SCAN relaxation in our DFT code, 128 runs (177 atoms): 111 to 1,542 s each on 16 vCPUs (AMD EPYC, Intel Xeon).", "HSE06 single point in our DFT code, 4 runs (177 atoms): 526 to 774 s each on 16 vCPUs (AMD EPYC)."]}